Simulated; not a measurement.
{"formula": "Y2CoMnO6", "space_group": "P2_1/c", "property": "surface energy and band edges", "of": {"face": "(1 0 -1)", "termination": "O, with O at 0.12 Å and O at 0.50 Å beneath it as cut"}, "method": {"name": "r²SCAN+U (U = 2.3 eV on Co and 1.7 eV on Mn) on a slab, with HSE06 for the band edges that are marked so", "program": "dft", "known_error": "Magnets with a gap are untested, and on ten faces of other crystals ionisation energies were on average 0.8 eV too low in r²SCAN and 0.4 eV off in HSE06, and up to 1.7 and 1.1 too low. No slab in those tests had a U."}, "notes": ["The slab was started in the crystal's magnetic order, and no other was tried at the face.", "The band edges are the crystal's own, and leave out the face's states in the gap.", "The moments are sizes, for each element's outermost atoms, however deep those lie. Each is within a sphere whose radius is about 0.4 of its atom's shortest bond, so a change in that bond at the face changes the value by that alone.", "The cut breaks 14.3 Y–O (2.24 to 2.48 Å), 4.8 Co–O (2.09 Å) and 4.8 Mn–O (1.91 Å) bonds per nm², for the two new faces together.", "The slab is bare and stoichiometric. A learned potential (PET-OMat) chose its cut and starting positions, from which r²SCAN+U relaxed it, with its middle held. A reconstruction may have been missed.", "The remaining notes are on the crystal's structure and ground state.", "In our tests on oxides, the gap in r²SCAN with a U missed measured ones by 0.5 eV on average, and was about as often too wide as too narrow.", "r²SCAN+U can choose the wrong magnetic order, or give one to a crystal that really has none."], "caution": "Some of these results are doubtful; see the notes after them.", "values": {"surface_energy_J_per_m2": 1.61, "ionisation_energy_eV": 5.71, "electron_affinity_eV": 3.86, "ionisation_energy_hse06_eV": 6.15, "electron_affinity_hse06_eV": 3.46, "gap_at_face_eV": 1.07, "filled_surface_states_above_valence_top_eV": 0.11, "empty_surface_states_below_conduction_bottom_eV": 0.67, "tensile_surface_stress_averaged_over_directions_N_per_m": 1.6, "outer_atoms_move_out_from_slab_middle_A": {"O": -0.17}, "moment_within_spheres_of_topmost_atoms_μB": {"Mn": 2.65, "Co": 2.48}, "their_moment_within_spheres_in_the_crystal_μB": {"Mn": 2.73, "Co": 2.54}}, "structure": {"cell": {"a": 5.243, "b": 5.578, "c": 9.137, "beta": 124.7}, "sites": [["Y", "4e", 0.2294, 0.0718, 0.749], ["Co", "2a", 0, 0, 0], ["Mn", "2d", 0.5, 0, 0.5], ["O", "4e", 0.1517, 0.186, 0.4481], ["O", "4e", 0.2616, 0.7095, 0.4417], ["O", "4e", 0.3679, 0.0377, 0.2592]], "relaxed_in": "r²SCAN+U (U = 2.3 eV on Co and 1.7 eV on Mn)", "starting_structure": "a calculated one from the Materials Project", "slab": {"atoms": 60, "thickness_A": 15.7, "surface_cell": {"a": 5.58, "b": 7.51, "gamma": 90.0}}}, "ground_state": {"method": "r²SCAN+U", "program": "dft", "energy_above_hull_meV_per_atom": 0, "magnetic_order": "ferromagnetic"}, "notes_on_the_results": {"notes": ["In HSE06 the crystal and the slab may have their open shells in different states, so its band edges are less sure.", "In the slab's middle, the orbitals that have a U started from the crystal's own filling. Near its faces they went on from a thinner slab's, which had started from that too. The free atoms were slightly shaken. Some or all of the outer Co ions ended in another filling than the crystal's. The outer ions' other fillings weren't searched, and one may lie lower."]}, "run_times": {"this_property": ["The learned potential PET-OMat, first guess at the structure, which DFT may not use (20 atoms): 6 s on 4 vCPUs (Intel Xeon).", "The learned potential PET-OMat, screening and relaxations of candidate slabs, 4 runs: from 1.7 min (at most 96 atoms, 1 face) to 4.8 min (at most 96 atoms, 14 faces) on 16 vCPUs (AMD EPYC), summing to 12 min.", "r²SCAN+U relaxation in a fixed cell, 8 runs (spin-polarised): from 20 s (20 atoms, 60 k-points, 5 steps) to 7.3 min (80 atoms, 6 k-points, cell with vacuum, 6 steps) on 16 vCPUs, summing to 18 min.", "r²SCAN+U single point, 3 runs (20 atoms, spin-polarised): from 18 s (54 k-points) to 47 s (60 k-points) on 4 vCPUs, summing to 87 s.", "r²SCAN+U single point, 7 runs (spin-polarised): from 21 s (40 atoms, 12 k-points, cell with vacuum) to 75 s (80 atoms, 12 k-points, cell with vacuum) on 16 vCPUs, summing to 5.5 min.", "r²SCAN+U single point with band energies (60 atoms, 12 k-points, bands at 29 k-points, spin-polarised, cell with vacuum): 90 s on 16 vCPUs (AMD EPYC).", "r²SCAN+U single point with band energies (20 atoms, 36 k-points, bands at 1 k-point, spin-polarised): 32 s on 4 vCPUs (Intel Xeon).", "HSE06 single point with band energies (20 atoms, 36 k-points, bands at 5 k-points, spin-polarised): 65 s on 16 vCPUs (Intel Xeon).", "HSE06 single point (40 atoms, 6 k-points, spin-polarised, cell with vacuum): 1.9 h on 16 vCPUs (Intel Xeon).", "Together these used 41 vCPU-hours.", "These runs were for 4 cuts of its faces together."]}}